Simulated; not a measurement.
{"formula": "Fe2PtAu", "space_group": "P4/mmm", "property": "relaxed structure and formation energy", "method": {"name": "r²SCAN", "program": "dft", "known_error": "On magnetic metals in our tests, it missed measured formation enthalpies by 0.08 eV per atom and volumes by 2% on average. Its competing phases and elements may have used any of our builds. Put on one zero, their energies agreed within 0.13 meV per atom in nine of ten, but about one magnetic run in fifty ended in another state."}, "notes": ["A learned potential took the relaxation's first steps, and DFT finished it. No distortion of lower symmetry was looked for, except any that an order of spins or orbitals brings, so the crystal may be unstable against one.", "The values with spin–orbit coupling rest on a further run, with no atom moved and the spins started along c. All the others leave it out.", "The hull is built from a list of measured and predicted phases of these elements, in the same method. Most of those were relaxed by a learned potential and then loosely by DFT, which in a few left the potential's cell as it was.", "In our tests the cohesive energies of 22 transition metals missed by 0.4 eV per atom on average, and a compound carries its elements' errors in proportion.", "The states at the Fermi level are averaged over about 0.1 eV.", "The formation energy is relative to ferromagnetic bcc Fe, fcc Pt and fcc Au.", "Our list of phases has no other structure of this formula, so none was compared.", "r²SCAN puts the magnetic metals Cr, Fe and Co too low in energy beside many of their compounds, so one that has been made can seem unstable, most of all where that element is among its competing phases. In our tests, the formation energies of CoSb, Co₂P, Zr₂Co, HfCo₂, FeGe, FeSi and Cr₃Si lay about 0.1 to 0.2 eV per atom above measured ones, but those of Pt's alloys with Cr or Fe (CrPt₃, FePt, FePt₃ and Fe₃Pt) lay about as far below.", "r²SCAN can give a metal moments that are too large, or that the real one lacks, and can choose the wrong order."], "values": {"formation_energy_eV_per_atom": -0.12, "energy_above_hull_meV_per_atom": 69, "cohesive_energy_eV_per_atom": 4.73, "band_gap_eV": 0.0, "states_at_fermi_level_per_eV_per_atom": 0.65, "unenhanced_sommerfeld_coefficient_mJ_per_K2_per_mol_of_atoms": 1.53, "density_g_per_cm3": 14.47, "volume_Å3_per_atom": 14.45, "magnetic_order": "ferromagnetic", "kind_of_order_is_decided_in_this_method": true, "net_moment_μB_per_formula_unit": 6.63, "formation_energy_with_spin_orbit_eV_per_atom": -0.128, "band_gap_with_spin_orbit_eV": 0.0, "states_at_fermi_level_with_spin_orbit_per_eV_per_atom": 0.63, "dimensions_of_bonding": 3, "is_polar": false, "nearest_neighbours_Å": {"Fe–Pt": 2.67, "Au–Au": 2.75}, "neighbours": {"Fe": "4 Pt at 2.67 Å, 4 Fe at 2.75 Å and 4 Au at 2.78 Å [cuboctahedron]", "Pt": "8 Fe at 2.67 Å and 4 Pt at 2.75 Å [cuboctahedron]", "Au": "4 Au at 2.75 Å and 8 Fe at 2.78 Å [cuboctahedron]"}, "shortest_distances_of_other_pairs_Å": {"Pt–Au": 3.83}, "lowest_mixture_of_other_formulas": [{"formula": "Fe3Pt", "space_group": "Pm-3n", "share_of_atoms": 0.5, "formation_energy_eV_per_atom": -0.207, "structure_is_from": "Alexandria"}, {"formula": "FePt", "space_group": "P4/mmm", "share_of_atoms": 0.25, "formation_energy_eV_per_atom": -0.341, "structure_is_from": "the Materials Project"}, {"formula": "Au", "share_of_atoms": 0.25}], "energy_above_that_mixture_meV_per_atom": 69}, "structure": {"cell": {"a": 2.746, "c": 7.666}, "sites": [["Fe", "2g", 0, 0, 0.2399], ["Pt", "1c", 0.5, 0.5, 0], ["Au", "1d", 0.5, 0.5, 0.5]], "relaxed_in": "r²SCAN", "before_relaxation": {"source": "a calculated one from the Alexandria database", "space_group": "P4/mmm", "cell": {"a": 2.772, "c": 7.635}, "sites": [["Fe", "2g", 0, 0, 0.2401], ["Pt", "1c", 0.5, 0.5, 0], ["Au", "1d", 0.5, 0.5, 0.5]]}}, "notes_on_the_results": {"notes": ["The Fe₃Pt in the mixture lies 52 meV per atom below a measured form, which is in space group Pm-3m (COD 1523353)."]}, "run_times": {"relaxation_and_ground_state": ["The learned potential PET-OMat, first guess at the structure, which DFT may not use (4 atoms): 6 s on 4 vCPUs (AMD EPYC).", "r²SCAN single point, 13 runs: from 5 s (4 atoms, 144 k-points, spin-polarised) to 33 s (8 atoms, 324 k-points, spin-polarised, light settings) on 4 vCPUs (Intel Xeon), summing to 3.0 min.", "r²SCAN single point, 2 runs (spin-polarised): 12 s (16 atoms, 192 k-points, light settings) and 24 s (8 atoms, 1,734 k-points) on 16 vCPUs.", "r²SCAN relaxation, 2 runs (4 atoms, 726 k-points, spin-polarised): 21 s (6 steps) and 23 s (5 steps) on 4 vCPUs (Intel Xeon).", "r²SCAN relaxation, 2 runs (4 atoms, 3,468 k-points, spin-polarised): 9 s (7 steps) and 23 s (4 steps) on 16 vCPUs.", "r²SCAN single point, 6 runs (8 atoms, spin-polarised, light settings): from 32 s (400 k-points) to 51 s (300 k-points) on 4 vCPUs (Intel Xeon), summing to 4.1 min.", "r²SCAN relaxation, 2 runs (8 atoms, 400 k-points, spin-polarised): 16 s (2 steps) and 32 s (9 steps) on 16 vCPUs.", "r²SCAN single point with band energies (4 atoms, 3,468 k-points, bands at 333 k-points, spin-polarised): 14 s on 16 vCPUs (Intel Xeon).", "r²SCAN single point with density of states (4 atoms, 2,250 k-points, spin-polarised): 38 s on 4 vCPUs (Intel Xeon).", "r²SCAN+SOC single point with density of states (4 atoms, 2,250 k-points): 17 s on 16 vCPUs (AMD EPYC).", "Together these used 74 vCPU-minutes."]}}